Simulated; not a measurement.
{"step": "ScCp2Cl* + H* → ScCpCl* + CpH*", "abbreviations": {"CpH": "cyclopentadiene, C5H6", "Cp": "cyclopentadienyl, C5H5"}, "face": "Al₃Sc(111)", "about": "Part of a network of reactions for the thermal atomic layer deposition of Al3Sc on itself. The slab was cut from the crystal at rev-vdW-DF2's lattice (a = 4.094 Å), and is 7.3 Å thick, with its lowest 50% of atoms held and Al and Sc outermost. In rev-vdW-DF2 it had the lowest surface energy of 9 endings of 5 low-index faces that aren't polar, each in its smallest cell, at chemical potentials midway between those of the film's equilibria with its two neighbouring solids. In rev-vdW-DF2's tests of this slab with Cl, CO and an adatom, a finer k-mesh than the energies' moved an energy of adsorption by up to 0.03 eV (2.3%), a wider cell (where the site was the same) by 0.04 eV (2.8%), and more held layers by 0.11 eV (7.6%), where the percentages are of those energies' mean size.", "method": "Plane-wave PAW DFT in our DFT code. rev-vdW-DF2 made the structures and vibrations, from starts that learned potentials proposed, and r²SCAN+rVV10, optB88-vdW and RPBE are single points on those structures. optB88-vdW is close kin to rev-vdW-DF2, so their agreement shows little, and RPBE has no dispersion, so it binds large fragments too weakly. A star marks what is adsorbed. Each fragment is alone in its cell on a clean face, where a film that grows is crowded and rough. Energies are electronic, with no zero-point energy unless they say so. The slab is Al84Sc28, with its lowest 56 atoms held, in a cell of 2.03 nm² by 27.5 Å, with a dipole correction. Its k-mesh is 2×2 shifted for structures and 2×2 shifted for energies, which are extrapolated from a Gaussian smearing of 0.2 eV. Each energy had a search for lower electronic states. rev-vdW-DF2's also tested for a magnet, and the other methods have spin only where it found one. Wavenumbers are with the slab held still, so by the reduced mass the stretch of a bond to one of its atoms is too low, by up to about half where that atom is much the lighter. Reactants and products are each at their lowest found, and apart, from runs that aren't among those timed here. For a metal complex that any cycle doses, a whole silane, H2, O2, O3 and N2O, that is only among the forms in which it lands from the gas. Atoms count as bonded within 1.22 times the sum of their covalent radii plus 0.1 Å, and hollows of different stacking aren't told apart.", "search": "The learned potential PET-MAD began 32 scans, and refined the lowest. Another learned potential climbed from 32 copies of the lowest tops. DFT tried 2 of the lowest paths, and a lower one may exist. Moves between sites and conformers are taken to be faster than the step. One calculator jumped between all these structures, which is the likely cause of any warning on its trajectory's energy.", "known_errors": ["Against 15 barriers of small molecules on Ru, Rh, Ir and NiAl, derived from measurements (three are those of functionals that match molecular beams, one of them RPBE), the mean absolute error was 0.41 eV (46% of the mean size) in rev-vdW-DF2, 0.50 (55%) in r²SCAN+rVV10, 0.35 (39%) in optB88-vdW and 0.16 (18%) in RPBE. On average rev-vdW-DF2 put the 7 from the gas 0.56 eV (77%) too low, the 5 splittings on the surface 0.29 eV (31%) too low and the 3 recombinations 0.28 eV (22%) too high. In rev-vdW-DF2, 29 differences between them of over 0.2 eV (0.87 on average) were 58% off, and 86% had the right sign. So rev-vdW-DF2 missed our pass mark (0.2 eV and 25%, with differences under 50% off and 85% right in sign). RPBE met it. Trends between faces are barely tested. No measured case had a halogen, a precursor or a large ligand, or was on Mo or a silicide.", "In all 26 whole reactions that were checked against tabulated enthalpies (of metal halides, carbonyls and RuO₄), all four methods put the way from the gaseous precursor to the film too far uphill, by a mean 1.6 to 1.9 eV a molecule (47% to 57% of the mean size). Their spread doesn't show this error, and how it's shared among the steps is unknown.", "A random 162 steps were searched again on PET-MAD alone, about three times as hard and from another seed. In rev-vdW-DF2 its top was over 0.1 eV lower (about 14% of a typical barrier) in 24, and that much higher in 11. Only 10 of the lower ones were converged saddles that lead to the products, and those were at most 0.5 eV lower.", "As a test of the program alone, VASP made r²SCAN+rVV10 single points on the same structures for 1099 steps of smaller fragments without spin. Its barriers differed from our DFT code's by a mean 0.004 eV (0.6% of their mean size), and by at most 0.03."], "outcome": "The top is a saddle that was converged on DFT's forces, with a negative curvature along its mode. DFT relaxations from its two sides gave the structures before and after it. Those could stop at 0.05 eV/Å, so either may be a shelf and no true minimum. It's the highest point of a path of several stages, not all of which DFT followed. The Sc–C distance is already 2.95 Å in the minimum before this saddle, which is past what counts as a bond. ", "top_above_the_reactants_eV": {"rev-vdW-DF2": 0.63, "r²SCAN+rVV10": 0.67, "optB88-vdW": 0.79, "RPBE": 1.19, "range": "0.56 eV, 68% of their mean size (0.16 eV without RPBE)"}, "reaction_energy_eV": {"rev-vdW-DF2": 0.05, "r²SCAN+rVV10": 0.06, "optB88-vdW": 0.19, "RPBE": 0.28, "range": "0.23 eV, 159% of their mean size (0.14 eV without RPBE)", "signs": "agree"}, "rates": {"about": "By transition-state theory, at kT/h over the highest in free energy of the top and the two sides, with no tunnelling, diffusion or count of equivalent paths. Where two fragments meet, a constant is per site, and is to be multiplied by both coverages. The adsorbate's atoms vibrate harmonically on a rigid slab, with imaginary modes and those under 50 cm⁻¹ raised to that, which understates the entropy of what is loosely bound.", "°C": [200, 300, 400], "forward": {"rev-vdW-DF2_zero_point_change_to_the_top_eV": -0.09, "rev-vdW-DF2_prefactor_over_the_top_at_300_°C_per_s": "1.6e+12", "log10_rate_constant_per_s": {"rev-vdW-DF2": [6.4, 7.4, 8.2], "r²SCAN+rVV10": [6.0, 7.1, 7.9], "optB88-vdW": [4.7, 6.0, 7.0], "RPBE": [0.4, 2.5, 4.0], "range": [6.0, 4.9, 4.2], "range_without_RPBE": [1.7, 1.4, 1.2]}}, "backward": {"rev-vdW-DF2_zero_point_change_to_the_top_eV": -0.18, "rev-vdW-DF2_prefactor_over_the_top_at_300_°C_per_s": "3.3e+12", "log10_rate_constant_per_s": {"rev-vdW-DF2": [8.2, 9.0, 9.6], "r²SCAN+rVV10": [7.8, 8.7, 9.3], "optB88-vdW": [8.0, 8.8, 9.4], "RPBE": [4.7, 6.1, 7.1], "range": [3.5, 2.9, 2.5], "range_without_RPBE": [0.4, 0.3, 0.3]}}}, "in_rev-vdW-DF2": {"apart": {"ScCp2Cl*": "Cl to 1 Sc", "H*": "H to 2 Al and 1 Sc", "ScCpCl*": "Sc to 3 Al and 1 Sc; Cl to 1 Sc", "CpH*": "C to 1 Sc (×2); C to 1 Al and 1 Sc (×2)"}, "along_the_path": {"before": {"eV_against_the_top_on_the_structures_mesh": -0.94, "parting_Sc1–C16_Å": 2.95, "forming_C20–H23_Å": 2.59, "bonded": "Sc to 3 Al; C to 1 Sc (×5); Cl to 1 Sc; H to 2 Al and 1 Sc"}, "top": {"eV_against_the_top_on_the_structures_mesh": 0.0, "parting_Sc1–C16_Å": 3.25, "forming_C20–H23_Å": 1.41, "bonded": "Sc to 3 Al and 1 Sc; C to 1 Al and 1 Sc (×2); C to 1 Sc (×3); Cl to 1 Sc; H to 1 Al and 1 Sc"}, "after": {"eV_against_the_top_on_the_structures_mesh": -0.29, "parting_Sc1–C16_Å": 3.31, "forming_C20–H23_Å": 1.1, "bonded": "Sc to 3 Al and 1 Sc; C to 1 Al and 1 Sc (×2); C to 1 Sc (×2); Cl to 1 Sc"}}, "at_the_top": {"bonds_to_the_slab_Å": {"Sc1–Al(s)": [2.76, 2.96, 3.01], "Sc1–Sc(s)": [3.67], "C12–Al(s)": [2.35], "C12–Sc(s)": [2.41], "C14–Sc(s)": [2.5], "C14–Al(s)": [2.53], "C16–Sc(s)": [2.57], "C18–Sc(s)": [2.52], "C20–Sc(s)": [2.4], "Cl22–Sc(s)": [2.56], "H23–Al(s)": [1.98], "H23–Sc(s)": [2.01]}, "own_bonds_Å": {"Sc1–C2": 2.48, "Sc1–C4": 2.5, "C2–C4": 1.42, "Sc1–C6": 2.49, "C4–C6": 1.42, "Sc1–C8": 2.45, "C6–C8": 1.42, "Sc1–C10": 2.46, "C2–C10": 1.41, "C8–C10": 1.42, "C12–C14": 1.47, "C14–C16": 1.43, "C16–C18": 1.4, "C12–C20": 1.49, "C18–C20": 1.46, "Sc1–Cl22": 2.53}, "bader_charge_e": -1.15, "bader_charges_e": {"Sc1": 1.48, "C2": -0.14, "C4": -0.19, "C6": -0.15, "C8": -0.17, "C10": -0.13, "C12": -0.46, "C14": -0.33, "C16": -0.13, "C18": -0.14, "C20": -0.1, "Cl22": -0.74}, "work_function_eV": {"clean": 4.43, "with_it": 3.99}, "d_band_centre_of_the_bonded_atoms_when_clean_eV": 1.96, "largest_move_of_a_slab_atom_Å": 0.57, "wavenumbers_cm-1": "853i 56 57 67 75 93 103 108 114 128 156 188 199 236 252 272 305 324 344 537 566 598 600 681 705 721 769 777 784 809 811 824 829 852 874 878 919 920 949 967 1007 1016 1027 1034 1051 1057 1106 1119 1204 1225 1233 1294 1349 1351 1354 1393 1414 1415 1420 2965 3024 3036 3036 3072 3114 3124 3129 3149 3156", "structure_Å": "Sc1 0.00 0.00 2.08; C2 1.64 -1.25 3.47; H3 1.80 -2.31 3.27; C4 2.37 -0.18 2.88; H5 3.30 -0.28 2.31; C6 1.85 1.04 3.39; H7 2.22 2.04 3.14; C8 0.79 0.72 4.29; H9 0.20 1.43 4.86; C10 0.68 -0.69 4.34; H11 -0.05 -1.25 4.93; C12 -2.73 4.67 2.04; H13 -3.44 5.43 2.39; C14 -3.08 3.24 2.14; H15 -4.10 2.91 2.34; C16 -1.93 2.55 2.64; H17 -1.95 1.49 2.92; C18 -0.87 3.45 2.82; H19 0.12 3.21 3.20; C20 -1.30 4.79 2.44; H21 -0.94 5.67 2.99; Cl22 -1.96 -1.52 2.57; H23 -0.58 5.19 1.30; Sc(s) -2.26 -2.09 0.09; Al(s) -1.78 0.70 -0.24; Al(s) 0.99 1.75 -0.08; Al(s) 0.49 -1.34 -0.28; Sc(s) -1.37 3.60 0.36; Al(s) -3.42 5.56 -0.02; Al(s) -4.02 2.46 -0.08; Al(s) -0.64 6.50 -0.18"}}, "notes": ["ScCp2Cl* is taken as it lands from the gas, with no full bond from its Sc to the slab. A form with one may be much lower, and may be the one in which it lands on another face.", "Whatever has over nine atoms other than H is in a wider cell than the rest. Each energy is taken against its own cell's clean slab."], "run_times": ["a search for a fragment's poses with the learned potential PET-MAD (134 atoms): 1,449 s on 16 vCPUs (Intel Xeon).", "a search for a step's saddles with the learned potential PET-MAD (135 atoms): 2,743 s on 16 vCPUs (AMD EPYC).", "rev-vdW-DF2 search for a saddle and its ends in our DFT code, with the learned potential PET-MAD choosing the steps, 2 runs (135 atoms): 367 to 2,114 s each on 16 vCPUs (AMD EPYC, Intel Xeon).", "rev-vdW-DF2 relaxation of a slab in our DFT code (112 atoms): 53 s on 16 vCPUs (AMD EPYC).", "rev-vdW-DF2 single point on a slab in our DFT code, with a search for lower electronic states, 3 runs (112 to 135 atoms): 47 to 405 s each on 16 vCPUs (AMD EPYC, Intel Xeon).", "r²SCAN+rVV10 single point on a slab in our DFT code, with a search for lower electronic states, 2 runs (112 to 135 atoms): 153 to 280 s each on 16 vCPUs (AMD EPYC).", "optB88-vdW single point on a slab in our DFT code, with a search for lower electronic states, 2 runs (112 to 135 atoms): 37 to 93 s each on 16 vCPUs (AMD EPYC, Intel Xeon).", "RPBE single point on a slab in our DFT code, with a search for lower electronic states, 2 runs (112 to 135 atoms): 36 to 37 s each on 16 vCPUs (AMD EPYC).", "searches for saddles and their ends with a learned potential, and not DFT (135 atoms): 25 s on one shared H100.", "rev-vdW-DF2 force constants of an adsorbate by finite differences in our DFT code, 4 runs (135 atoms): 773 to 1,021 s each on 16 vCPUs (AMD EPYC)."]}